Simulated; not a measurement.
{"formula": "Ca4Mg3Al", "space_group": "P4/mmm", "property": "optical response and colour of a metal", "method": {"name": "r²SCAN", "program": "dft", "known_error": "In our tests on 21 metals, its reflectance near 633 nm missed the measured one by 4 percentage points in the median, but by 19 to 28 in copper, TiN and AuAl₂, and in an earlier test by 38 in VN."}, "notes": ["The spectrum is that of independent particles, without local fields or spin–orbit coupling. The free electrons' damping isn't calculated, but taken as 0.1 eV. The transitions between bands are smeared by 0.1 eV, and their lifetimes, which would smooth peaks and dips, are left out.", "A reflectance is a flat surface's at normal incidence, and the colour is that of its mirror reflection in daylight. They and ε are means over polarisations. The film is free-standing and has that mean ε, and the sunlight is AM1.5G. The sphere is far smaller than the wavelength, and a value for a range is a mean over photon energy. The dip is the lowest clear local minimum from 390 to 750 nm, and its place is only rough.", "The lowest plasmon is taken as the first energy at which ε₁ rises through zero with an ε₂ under 2, or under 5 if that zero is sharp. The strongest peak of energy loss can lie far higher. Over 8 eV ε₁ often grazes zero, so the plasmon can be many eV wide, and another zero could have counted. Its energy hasn't been tested against measurement."], "values": {"unscreened_plasma_energy_of_free_electrons_eV": 4.92, "least_unscreened_plasma_energy_over_polarisations_eV": 4.49, "polarisation_of_plasmon_and_onset": "across c", "lowest_plasmon_eV": 10.38, "interband_onset_eV": null, "reflectance_percent": {"450 nm": 56, "550 nm": 60, "633 nm": 60, "650 nm": 60}, "permittivity_at_633_nm": {"ε1": -6.8, "ε2": 11}, "dip_in_reflectance": {"wavelength_nm": 410, "reflectance_percent": 55}, "interband_ε2": {"0.5 eV": 59, "0.75 eV": 18, "1 eV": 9.3, "1.25 eV": 9.4, "1.5 eV": 12, "2 eV": 10, "3 eV": 6.3, "5 eV": 2.3}, "plasmonic_quality_−ε1/ε2_at_633_nm": 0.63, "colour_CIELAB": {"L*": 82, "a*": -2, "b*": 3, "C*": 4}, "sunlight_absorbed_by_an_opaque_piece_percent": 32, "daylight_through_a_10_nm_film_percent": 38, "width_of_hyperbolic_range_eV": 0.0, "absorption_of_a_small_sphere_in_water_um2_per_um3": {"400 to 700 nm": 31, "700 to 1350 nm": 7.6}, "mean_interband_ε2_from_800_to_2500_nm": 17}, "structure": {"cell": {"a": 3.879, "c": 15.807}, "sites": [["Ca", "2g", 0, 0, 0.129], ["Ca", "2g", 0, 0, 0.3882], ["Mg", "1c", 0.5, 0.5, 0], ["Mg", "2h", 0.5, 0.5, 0.2587], ["Al", "1d", 0.5, 0.5, 0.5]], "relaxed_in": "r²SCAN", "starting_structure": "a calculated one from the Alexandria database"}, "ground_state": {"method": "r²SCAN", "program": "dft", "energy_above_hull_meV_per_atom": 43, "magnetic_order": "none"}, "notes_on_the_results": {"notes": ["The free electrons' plasma energy is 4.92 eV (5.1 across c and 4.5 along c). The plasmon is given for light polarised across c, where the crystal conducts best. With the transitions between bands, the lowest plasmon lies at 10.38 eV, where that polarisation's ε₁ rises through zero and ε₂, with the free electrons' part, is 0.15.", "Up to 8 eV, the mean ε₂ of the transitions between bands has local peaks of 12 at 1.5 eV and 2.6 at 5.6 eV. For light polarised across c, the ε₂ of the transitions between bands is already over 1 at 0.3 eV, the lowest energy that is looked at, so no onset is given. A clear window, in which it stays under 1 just above the plasmon, is looked for only where the plasmon lies under 5 eV.", "At 633 nm, depending on the polarisation, it reflects 62% across c and 56% along c, a contrast of 6 points.", "Between 0.5 and 5 eV, a small sphere of it in water absorbs with its most prominent peak at 4.28 eV, where its cross-section for each volume is 171 μm² per μm³ and ε is −3.2 + 2.5i for the polarisation that absorbs most. The sphere's plasmon needs ε₁ near −3.5 and a small ε₂."]}, "run_times": {"this_property": ["r²SCAN single point with independent-particle optics (8 atoms, 256 k-points, 128-point k-mesh for the optics, 125 bands, k·p interpolation between the k-points): 74 s on 4 vCPUs (AMD EPYC)."]}}